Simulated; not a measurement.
{"formula": "Ca5(PO4)3F", "space_group": "P6_3/m", "property": "the elastic constants, and the bulk, shear and Young's moduli", "method": {"name": "small strains, starting from the crystal as relaxed in r²SCAN+D4", "program": "our DFT code", "run_in": "r²SCAN+D4", "as_run": ["Our DFT code strained the relaxed crystal, in r²SCAN+D4."], "in_general": "The cell is strained slightly along each independent direction, its atoms are relaxed, and the elastic constants are read from the stresses, in the ground state's own method and magnetic order. The moduli are Hill's means for a dense polycrystal at 0 K. They say how a perfect crystal gives at first, and nothing of when it yields or breaks. Our DFT code, VASP or ABINIT gives the forces and stresses, and our own scripts fit the constants to them. Outside our DFT code they also relax the atoms, and they correct VASP's stress for its cutoff."}, "notes": ["Our DFT code strained the relaxed crystal, in r²SCAN+D4."], "structure": {"cell": {"a": 9.331, "c": 6.851}, "sites": [["Ca", "4f", "1/3", "2/3", 0.0008], ["Ca", "6h", 0.006, 0.248, 0.25], ["P", "6h", 0.3986, 0.3685, 0.25], ["O", "6h", 0.1581, 0.6733, 0.25], ["O", "6h", 0.5328, 0.1225, 0.25], ["O", "12i", 0.0859, 0.3414, 0.5693], ["F", "2a", 0, 0, 0.25]], "relaxed_in": "r²SCAN+D4", "starting_structure": "a measured one from the Crystallography Open Database"}, "values": {"bulk_modulus_in_GPa": 98, "shear_modulus_in_GPa": 45, "Young's_modulus_in_GPa": 117}, "notes_on_the_results": {"notes": ["Elastic constants in GPa (atoms relaxed under strains of about 1%, x along a and y in the plane of a and b): C₁₁ = 157, C₁₂ = 51.7, C₁₃ = 67.9, C₃₃ = 200, C₄₄ = 34.9.", "A polycrystal, by Hill's mean: bulk modulus 97.6 GPa, shear modulus 45.1 GPa, Young's modulus 117 GPa, Poisson's ratio 0.30.", "A scan of these strained cells with the program dftd4 found no sharp step in D4."]}, "run_times": {"this_calculation": ["Our DFT code, r²SCAN+D4 relaxation in a fixed cell for the elastic constants, 5 runs (42 atoms, 80 k-points): from 15 s (3 steps) to 85 s (7 steps) on 16 vCPUs (AMD EPYC), summing to 3.4 min.", "dftd4, D4 dispersion coefficients under strain (42 atoms): 2 s on 4 vCPUs (Intel Xeon).", "Together these used 55 vCPU-minutes."]}}